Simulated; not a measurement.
{"formula": "LaRu4Sb12", "space_group": "Im-3", "property": "the elastic constants, and the bulk, shear and Young's moduli", "method": {"name": "small strains, starting from the crystal as relaxed in optB88-vdW", "program": "VASP 6.6.1", "run_in": "optB88-vdW", "as_run": ["VASP strained the relaxed crystal, in optB88-vdW."], "in_general": "The cell is strained slightly along each independent direction, its atoms are relaxed, and the elastic constants are read from the stresses, in the ground state's own method and magnetic order. The moduli are Hill's means for a dense polycrystal at 0 K. They say how a perfect crystal gives at first, and nothing of when it yields or breaks. Our DFT code, VASP or ABINIT gives the forces and stresses, and our own scripts fit the constants to them. Outside our DFT code they also relax the atoms, and they correct VASP's stress for its cutoff."}, "notes": ["VASP strained the relaxed crystal, in optB88-vdW."], "structure": {"cell": {"a": 9.408}, "sites": [["La", "2a", 0, 0, 0], ["Ru", "8c", 0.25, 0.25, 0.25], ["Sb", "24g", 0, 0.158, 0.3401]], "relaxed_in": "optB88-vdW", "starting_structure": "a calculated one from the Materials Project"}, "values": {"bulk_modulus_in_GPa": 93, "shear_modulus_in_GPa": 49, "Young's_modulus_in_GPa": 125}, "notes_on_the_results": {"notes": ["Elastic constants in GPa (atoms relaxed under strains of about 2%): C₁₁ = 186, C₁₂ = 46.6, C₄₄ = 38.4.", "A polycrystal, by Hill's mean: bulk modulus 93.2 GPa, shear modulus 48.9 GPa, Young's modulus 125 GPa, Poisson's ratio 0.28."]}, "run_times": {"this_calculation": ["The learned potential PET-OMat, finite-difference Hessian to precondition DFT's relaxation, 2 runs (17 atoms): 11 to 12 s each on 4 vCPUs (AMD EPYC).", "VASP, optB88-vdW relaxation in a fixed cell for the elastic constants, 2 runs (17 atoms, 7×7×7 k-mesh, 3 steps): 34 to 40 min each on 32 vCPUs.", "Together these used 39 vCPU-hours."]}}